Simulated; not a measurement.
{"formula": "Y3Cu3Ga", "space_group": "C2/m", "property": "Bader charges", "method": {"name": "r²SCAN, with Bader's analysis of the density", "program": "our DFT code", "known_error": "In our tests on over 100 crystals, our DFT code's and VASP's mean charges of an element differed by 0.01 e in the median, and by about 0.3 e at most, in perchlorates, where our DFT code's match a calculation with all the electrons."}, "notes": ["Sites are numbered by element in the order of the structure's list, and are given only where an element's atoms differ by 0.05 e or more.", "A Bader charge is not an oxidation state: in a salt it's usually smaller, and in an alloy it also counts how the atoms share the space.", "Our own script averages the atoms' charges, and gives any maximum of the density on a bond between two like atoms of a non-metal or metalloid to those atoms.", "Electrons between the atoms, as in an electride, count as an atom's unless the density has a maximum there."], "structure": {"cell": {"a": 10.172, "b": 4.162, "c": 14.492, "beta": 109.51}, "sites": [["Y", "4i", 0.0409, 0, 0.3919], ["Y", "4i", 0.1039, 0, 0.921], ["Y", "4i", 0.2533, 0, 0.2328], ["Cu", "4i", 0.368, 0, 0.4574], ["Cu", "4i", 0.3983, 0, 0.9224], ["Cu", "4i", 0.4555, 0, 0.7668], ["Ga", "4i", 0.2527, 0, 0.6072]], "relaxed_in": "r²SCAN", "starting_structure": "a calculated one from the Alexandria database"}, "values": {"mean_charges_e": {"Y": 1.55, "Cu": -1.26, "Ga": -0.88}, "charges_of_unlike_sites_e": {"Y1": 1.62, "Y2": 1.51, "Y3": 1.53, "Cu1": -0.85, "Cu2": -1.47, "Cu3": -1.46}, "mean_basin_volumes_Å3": {"Y": 17.6, "Cu": 23.5, "Ga": 21.3}}, "ground_state": {"method": "r²SCAN", "program": "our DFT code", "energy_above_hull_meV_per_atom": 45, "magnetic_order": "none"}, "run_times": {"this_property": ["Our DFT code, r²SCAN single point with Bader charges (14 atoms, 400 k-points): 89 s on 16 vCPUs (Intel Xeon)."]}}